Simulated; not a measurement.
{"formula": "Al2Se3", "space_group": "Cc", "property": "point defect", "of": {"defect": "interstitial H"}, "method": {"name": "r²SCAN supercell at one k-point, searched from several starting structures in PBEsol, corrected for its size, and set against HSE06's band edges", "program": "VASP 6.6.1, with our DFT code for the band edges and the permittivity, and pydefect 0.10.1 for the correction", "known_error": "Hydrogen's levels were 0.07 eV from measured ones on average in eight semiconductors; formation energies were 0.5 eV off for Schottky and Frenkel pairs, nearly all in halides, and a like calculation of neutral oxygen vacancies was 0.8 eV off."}, "notes": ["Charges from +1 to −1 were calculated, in a supercell of 50 atoms whose images lie 10.2 Å apart. There, at one mean-value k-point, away from Γ, VASP relaxed twelve defect structures with PBEsol, and then, with r²SCAN, the best at each charge that the defect held. A relaxation stops, often at its first step in the second functional, once it is predicted to gain under 4 meV more in the first or 8 meV in the second, and that gain is counted. One that runs out of steps may have up to 50 meV left. The size correction (after Kumagai and Oba) uses a static permittivity of 7.2 to 10.3 by axis.", "H₂ is taken as no richer than at 1000 K and 1 bar, and all else is at 0 K.", "Only its likeliest places were calculated, so a lower one may have been missed. Only the nearest neighbours are listed, so longer bonds may be left out. HSE06 often makes so wide a gap too narrow, by a few tenths of an eV or, in the widest, by over 2 eV, so levels may lie further from one edge or both than is given, and one just inside the true gap may be missed. The edges' error also passes into the formation energies of charged states, and of those with a shallow or localised carrier.", "The remaining notes are on the crystal's structure and ground state.", "The gap in r²SCAN is typically 20 to 30% too narrow, by our tests."], "caution": "Some of these results are doubtful; see the notes after them.", "structure": {"cell": {"a": 11.824, "b": 6.78, "c": 7.392, "beta": 121.09}, "sites": [["Al", "4a", 0, 0.0657, 0], ["Al", "4a", 0.1589, 0.4035, 0.4879], ["Se", "4a", 0.0292, 0.4139, 0.1035], ["Se", "4a", 0.2021, 0.0889, 0.6288], ["Se", "4a", 0.3628, 0.4112, 0.1152]], "relaxed_in": "r²SCAN", "starting_structure": "a measured one from the Crystallography Open Database"}, "values": {"host_band_gap_eV": 2.89, "stable_charges": [1, -1], "transition_levels": [{"charges": "+1/-1", "above_valence_band_eV": 1.37, "below_conduction_band_eV": 1.52}], "formation_energy_with_fermi_level_at_valence_band_top_eV": {"+1": 0.26, "-1": 3.0}, "formation_energy_with_fermi_level_in_mid_gap_eV": 1.56, "growth_for_these_energies": {"favours_the_defect": "most", "chemical_potentials_from_elements_at_0_K_eV": {"H": -0.71}, "in_equilibrium_with": ["H₂ gas at 1000 K and 1 bar"]}}, "ground_state": {"method": "r²SCAN", "program": "our DFT code", "energy_above_hull_meV_per_atom": 0, "magnetic_order": "none"}, "notes_on_the_results": {"notes": ["Aligned by the mean electrostatic potential, HSE06's valence-band top lies 0.35 eV below r²SCAN's, and its conduction-band bottom 0.03 eV above r²SCAN's, whose gap is 2.51 eV with the supercell's settings. Unless it is said below, a deep level stays put while those edges move, so its depth changes by that edge's shift.", "The level (+1/−1) takes more than one electron at once (negative U), and there the charge 0 lies 0.83 eV higher with its hole self-trapped (and its self-interaction taken out).", "At a charge of +1, it has 1 Se at 1.51 Å. At a charge of −1, it has 2 Al at 1.74 Å.", "At a charge of −1 at least one starting structure didn't settle, or rearranged the whole cell, and is left out.", "These further numbers aren't settled. The distortion that traps the hole costs 1.14 eV, so that its light would peak at 1.20 eV.", "With the Fermi level at the valence-band top, the formation energy is 2.46 eV at a charge of 0. By these runs that charge is never stable."]}, "run_times": {"this_property": ["Our DFT code, r²SCAN single point (10 atoms, 36 k-points): 8 s on 4 vCPUs (AMD EPYC).", "Our DFT code, HSE06 single point with band energies (10 atoms, 36 k-points, bands at 5 k-points): 94 s on 16 vCPUs (AMD EPYC).", "Our DFT code, r²SCAN single point with band energies (10 atoms, 75 k-points, bands at 4 k-points): 13 s on 4 vCPUs (AMD EPYC).", "Our DFT code, r²SCAN DFPT Γ-point phonons, permittivity and Born charges with their ground state (10 atoms, 60 k-points, further k-points of its own for the field's response): 46 s on 16 vCPUs (AMD EPYC).", "pydefect, finite-size charge corrections, 21 runs: 2 to 3 s each on 4 vCPUs (AMD EPYC), summing to 52 s.", "Its runs, timed or not, include those on the perfect crystal, and any on an element, but not those behind its hull of competing phases."]}}